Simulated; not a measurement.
{"formula": "ZrMo2O8", "space_group": "C2/m", "property": "point defect", "of": {"defect": "Mo on Zr's site"}, "method": {"name": "r²SCAN+rVV10 supercell at one k-point, searched from several starting structures in PBEsol, corrected for its size, and set against HSE06's band edges, with the energies of the states that are stable or nearly so from a larger supercell of 132 atoms", "program": "VASP 6.6.1, with our DFT code for the band edges and the permittivity, our DFT code for the search for higher spins, and pydefect 0.10.1 for the correction", "known_error": "This sort of defect wasn't checked systematically, but donors' levels deeper than 0.1 eV were 0.4 eV from measured ones on average, and anion vacancies' 0.6 eV; formation energies were 0.5 eV off for Schottky and Frenkel pairs, nearly all in halides, and a like calculation of neutral oxygen vacancies was 0.8 eV off; those tests had no larger supercell."}, "notes": ["Charges from +2 to −4 were calculated, in a supercell of 66 atoms whose images lie 9.7 Å apart. There, at one mean-value k-point, away from Γ, VASP relaxed 30 defect structures with PBEsol, and then, with r²SCAN+rVV10, the best at each charge that the defect held. A relaxation stops, often at its first step in the second functional, once it is predicted to gain under 4 meV more in the first or 8 meV in the second, and that gain is counted. One that runs out of steps may have up to 50 meV left. The size correction (after Kumagai and Oba) uses a static permittivity of 10 to 24 by axis.", "Where Mo has a partly filled d or f shell, its levels are less sure, since r²SCAN misplaces such a shell.", "The remaining notes are on the crystal's structure and ground state.", "In a wide-gap oxide of Ti, V, Nb, Ta, Mo or W, the gap in r²SCAN+rVV10 is typically 0 to 15% below the measured edge of absorption, by our tests."], "caution": "Some of these results are doubtful; see the notes after them.", "values": {"host_band_gap_eV": 4.29, "stable_charges": [2, 1, 0, -1], "further_charges_may_be_stable": true, "transition_levels": [{"charges": "+2/+1", "above_valence_band_eV": 2.55, "below_conduction_band_eV": 1.74}, {"charges": "+1/0", "above_valence_band_eV": 2.91, "below_conduction_band_eV": 1.38}, {"charges": "0/-1", "above_valence_band_eV": 3.31, "below_conduction_band_eV": 0.98}], "formation_energy_with_fermi_level_at_valence_band_top_eV": {"+2": -4.58, "+1": -2.04, "0": 0.87, "-1": 4.18}, "formation_energy_with_fermi_level_in_mid_gap_eV": -0.29, "growth_for_these_energies": {"favours_the_defect": "most", "chemical_potentials_from_elements_at_0_K_eV": {"Mo": -3.4, "Zr": -8.08}, "in_equilibrium_with": ["the phases into which the crystal would decompose, in its place", "solid ZrO₂ from the Materials Project", "solid Mo₈O₂₃ from the Materials Project"]}, "opposite_growth": {"chemical_potentials_from_elements_at_0_K_eV": {"Mo": -5.08, "Zr": -9.21}, "in_equilibrium_with": ["the phases into which the crystal would decompose, in its place", "O₂ gas at 1000 K and 1 bar", "solid ZrO₂ from the Materials Project"], "adds_to_formation_energy_eV": 0.56}, "unpaired_electrons": {"+2": 0, "+1": 1, "0": 2, "-1": 3}, "capture_of_a_carrier": {"charge_before": 1, "captures": "hole", "zero_phonon_line_eV": 2.55, "relaxation_energy_eV": 0.6, "mean_phonon_energy_meV": 106, "huang_rhys_factor": null, "classical_barrier_to_nonradiative_capture_eV": null, "emission_peak_if_radiative_eV": 1.95, "emission_width_at_300_K_eV": 0.6}}, "structure": {"cell": {"a": 9.713, "b": 6.024, "c": 5.383, "beta": 94.35}, "sites": [["Zr", "2a", 0, 0, 0], ["Mo", "4i", 0.3452, 0, 0.3172], ["O", "4i", 0.1612, 0, 0.284], ["O", "4i", 0.3882, 0, 0.6325], ["O", "8j", 0.107, 0.2446, 0.8243]], "relaxed_in": "r²SCAN+rVV10", "starting_structure": "a calculated one from the Materials Project"}, "ground_state": {"method": "r²SCAN+rVV10", "program": "our DFT code", "energy_above_hull_meV_per_atom": 26, "magnetic_order": "none"}, "notes_on_the_results": {"notes": ["Aligned by the mean electrostatic potential, HSE06's valence-band top lies 0.64 eV below r²SCAN+rVV10's, and its conduction-band bottom 0.34 eV above r²SCAN+rVV10's, whose gap is 3.30 eV with the supercell's settings. Unless it is said below, a deep level stays put while those edges move, so its depth changes by that edge's shift.", "With r²SCAN+rVV10, VASP also relaxed the states that are stable or nearly so in a larger supercell, of 132 atoms whose images lie 12.3 Å apart, and corrected them likewise. That changed their energies by +0.03 eV at +2, +0.02 eV at +1, −0.02 eV at 0 and −0.05 eV at −1. The results include those changes, while the structures, the relaxation that follows a capture and any other state's energy are the first cell's. Counting from the valence-band top, the first cell alone gave (+2/+1) at 2.55 eV; (+1/0) at 2.95 eV; (0/−1) at 3.34 eV.", "At a charge of +2, it has 6 O at 1.89 to 1.93 Å, where Zr had 6 O at 2.07 to 2.10 Å. At a charge of +1, with one unpaired electron and 69% of the atoms' spin on one Mo, it has 6 O at 1.89 to 1.98 Å, where Zr had 6 O at 2.07 to 2.10 Å. At a charge of 0, with two unpaired electrons and 71% of the atoms' spin on one Mo, it has 6 O at 1.96 to 2.02 Å, where Zr had 6 O at 2.07 to 2.10 Å. At a charge of −1, with three unpaired electrons and 68% of the atoms' spin on one Mo, it has 6 O at 2.02 Å, where Zr had 6 O at 2.07 to 2.10 Å.", "These energies put the crystal 20 meV per atom above its competing phases of other formulas, which is within the functional's error, so it is taken as level with them, which narrows the chemical potentials' range or fixes them.", "Where a closed shell's last filled and first empty orbitals lay close in energy and were at least partly localised, our DFT code relaxed it in r²SCAN+rVV10 both without spin and as a triplet, in the first supercell. For the charge of −2, where they lay 0.10 eV apart, the triplet puts an electron into the conduction band, and so isn't counted as a state of the defect; its total energy is 0.81 eV lower than the closed shell's. With the true, wider gap the defect might hold such a triplet, so the spin at −2 is unsure in r²SCAN+rVV10. The spins' order may differ in the larger supercell, where they weren't compared. No state with opposed spins and no net moment was sought.", "For the charge of −2 the higher spin is passed over only for how its spread carriers are counted. With the true, wider gap the defect might hold them otherwise than in r²SCAN+rVV10, and that spin might then be the lower. So the energy at a charge of −2 turns on that, and isn't settled.", "At a charge of +1 the defect can capture a hole from the valence-band top, which frees 2.55 eV. The atoms then move, by 1.2 amu^½ Å in mass-weighted distance, and give 0.60 eV to phonons, so the emission peaks at 1.95 eV. Of that relaxation, 0.31 eV is the correction for the cell's size, mostly for the ions' polarisation beyond it. The motion and its forces are only those within the cell. By the forces that set off that motion, the phonons' mean energy is 106 meV. That makes the band 0.59 eV wide at half its height in the cold, and 0.60 eV at 300 K. The classical barrier to capture and the Huang–Rhys factor are too sensitive to the small forces that were left on the initial structure to be given. Any error in HSE06's gap passes into these energies. Stiff modes rule the phonons' mean energy, so a Huang–Rhys factor made from it would be a lower bound. The hole is taken from its band's edge, though by this method it first traps itself in this crystal, by 0.69 eV, which would lower the zero-phonon line by as much. In our tests in GaN, this method's emission peaks were 0.15 to 0.9 eV too low.", "These numbers aren't settled, and are only for information. With the Fermi level at the valence-band top, the formation energy came out at 9.36 eV at a charge of −2.", "O₂ is taken as no richer than at 1000 K and 1 bar, and all else is at 0 K. With the Fermi level less than 2.29 eV above the valence-band top, or less than 0.11 eV below the conduction-band bottom, its energy is below zero, so it would form until it had pushed the Fermi level back.", "Each charge's spin was chosen in PBEsol, unless a triplet was run as above, and at a k-point that splits degenerate levels, so a higher one may be the true one. Only the nearest neighbours are listed, so longer bonds may be left out. In such a compound of Mo, HSE06's gap may be too wide as well as too narrow, and the levels' depths err with it. The edges' error also passes into the formation energies of charged states, and of those with a shallow or localised carrier.", "The remaining notes are on the crystal's structure and ground state.", "The crystal's relaxation moved far from the starting structure.", "The crystal lies 26 meV per atom above another structure of this formula, a measured one (COD 1540280) in space group C2/c."]}, "run_times": {"this_property": ["Our DFT code, r²SCAN single point, 2 runs (11 atoms): 8 s (72 k-points) and 14 s (240 k-points) on 4 vCPUs (AMD EPYC).", "Our DFT code, r²SCAN single point with band energies (11 atoms, 72 k-points, bands at 123 k-points): 7 s on 16 vCPUs (AMD EPYC).", "Our DFT code, r²SCAN single point with band energies, 2 runs (11 atoms): 8 s (135 k-points, bands at 4 k-points) and 9 s (72 k-points, bands at 19 k-points) on 4 vCPUs (AMD EPYC).", "Our DFT code, HSE06 single point with band energies (11 atoms, 36 k-points, bands at 5 k-points): 49 s on 16 vCPUs (AMD EPYC).", "Our DFT code, r²SCAN DFPT Γ-point phonons, permittivity and Born charges with their ground state (11 atoms, 72 k-points, further k-points of its own for the field's response): 19 s on 16 vCPUs (AMD EPYC).", "pydefect, finite-size charge corrections, 34 runs: 2 to 3 s each on 4 vCPUs, summing to 86 s.", "Our DFT code, r²SCAN+rVV10 relaxation of a supercell's atoms, to compare its spins, 2 runs (66 atoms, 1 k-point): 1.8 min (2 steps) and 7.4 min (spin-polarised, 4 steps) on 4 vCPUs (Intel Xeon).", "Its runs, timed or not, include those on the perfect crystal, and any on an element, but not those behind its hull of competing phases."]}}